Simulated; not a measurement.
{"formula": "Ag3SiF7", "space_group": "Cm", "property": "surface energy and band edges", "of": {"face": "(0 2 1)", "terminations": ["half a plane of F, with F at 0.31 Å beneath it as cut", "half a plane of F, with F at 0.82 Å beneath it as cut"]}, "method": {"name": "r²SCAN on a slab", "program": "dft"}, "notes": ["The cut leaves half of one plane on each side, and a face that ends in a whole plane can have very different values.", "The cut breaks 10.6 Ag–F (2.22 to 2.65 Å) bonds per nm², besides 10.6 Ag–F (2.67 to 2.77 Å) contacts, for the two new faces together.", "The slab's two sides differ, so its energy and stress are their means, and any pair of numbers is in the order of the terminations.", "The slab is bare and stoichiometric. A learned potential (PET-OMat) chose its cut.", "The remaining notes are on the crystal's structure and ground state.", "r²SCAN puts Cu's and Ag's filled d levels too high, so such a compound's gap is typically 1 to 2 eV too narrow, and can close."], "caution": "Some of these results are doubtful; see the notes after them.", "values": {"mean_surface_energy_J_per_m2": null, "ionisation_energy_eV": null, "electron_affinity_eV": null}, "structure": {"cell": {"a": 7.152, "b": 7.198, "c": 5.945, "beta": 111.52}, "sites": [["Ag", "2a", 0, 0, 0], ["Ag", "4b", 0.0599, 0.2254, 0.4437], ["Si", "2a", 0.5027, 0, 0.9668], ["F", "2a", -0.0767, 0, 0.5881], ["F", "2a", 0.3993, 0, 0.1877], ["F", "2a", 0.6093, 0, 0.7573], ["F", "4b", 0.168, 0.3337, 0.1284], ["F", "4b", 0.3427, 0.1677, 0.8193]], "relaxed_in": "r²SCAN", "starting_structure": "a calculated one from the Alexandria database", "slab": {"atoms": 77, "thickness_A": 21.1, "surface_cell": {"a": 6.74, "b": 7.15, "gamma": 101.9}}}, "ground_state": {"method": "r²SCAN", "program": "dft", "energy_above_hull_meV_per_atom": 26, "magnetic_order": "none"}, "notes_on_the_results": {"notes": ["As cut, the slab has an electric field inside, from a polar cut or from charge that passes between its sides, and it wasn't relaxed. Another termination of this face needn't have one. Such a field tilts a slab's levels, and makes its energy depend on its thickness. So its figures are unreliable, and none is given as a value.", "The remaining notes are on the crystal's structure and ground state.", "The crystal's relaxation moved far from the starting structure."], "on_the_method": {"known_error": "None applies, since it gives no value."}}, "run_times": {"this_property": ["The learned potential PET-OMat, first guess at the structure, which DFT may not use (11 atoms): 11 s on 4 vCPUs (AMD EPYC).", "The learned potential PET-OMat, screening and relaxations of candidate slabs, 6 runs (at most 128 atoms): from 2.1 min (1 face) to 7.6 min (13 faces) on 16 vCPUs, summing to 22 min.", "r²SCAN single point, 26 runs: from 22 s (66 atoms, 12 k-points, cell with vacuum) to 9.8 min (77 atoms, 72 k-points, cell with vacuum) on 16 vCPUs, summing to 78 min.", "r²SCAN single point, 7 runs: from 15 s (11 atoms, 80 k-points) to 46 s (44 atoms, 6 k-points, cell with vacuum) on 4 vCPUs (Intel Xeon), summing to 2.5 min.", "r²SCAN relaxation in a fixed cell, 2 runs (9 k-points, cell with vacuum): 62 s (44 atoms, 12 steps) and 97 s (66 atoms, 9 steps) on 16 vCPUs (Intel Xeon).", "r²SCAN single point with band energies (66 atoms, 12 k-points, bands at 29 k-points, cell with vacuum): 2.4 min on 16 vCPUs (Intel Xeon).", "r²SCAN single point with band energies, 2 runs (11 atoms, bands at 1 k-point): 11 s (45 k-points) and 14 s (75 k-points) on 4 vCPUs (Intel Xeon).", "HSE06 single point with band energies (11 atoms, 75 k-points, bands at 2 k-points): 26 s on 16 vCPUs (Intel Xeon).", "HSE06 single point (44 atoms, 6 k-points, cell with vacuum): 2.1 min on 16 vCPUs (Intel Xeon).", "Together these used 29 vCPU-hours.", "These runs were for 10 cuts of its faces together."]}}